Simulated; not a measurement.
{"formula": "FeF3", "space_group": "Pm-3m", "property": "electric field gradients and quadrupole couplings", "method": {"name": "r²SCAN+U (U = 2.5 eV on Fe)", "program": "dft", "known_error": "In our tests on 74 crystals, none a known magnet or with a U, 83 quadrupole couplings lay typically 10% from the measured ones, but small ones can be far off, and in four salts with nearly degenerate d orbitals Fe's Mössbauer splittings were mostly 1.6 to 3 times too large."}, "notes": ["The gradients are for atoms at rest. Vzz is the tensor's principal value of largest size.", "The gradients are those of the magnetic state, whose order, uneven filling of the orbitals or slight distortion can give a site a gradient or an asymmetry that the structure's symmetry forbids. Where it makes a site's atoms differ, the largest is given.", "The remaining notes are on the crystal's structure and ground state.", "In our tests on five chlorides and bromides, the gap in r²SCAN with a U was up to 1.5 eV too narrow. We have tested no fluoride, whose gap may be several eV too narrow.", "r²SCAN+U can choose the wrong magnetic order, or give one to a crystal that really has none."], "structure": {"cell": {"a": 3.855}, "sites": [["Fe", "1a", 0, 0, 0], ["F", "3d", 0.5, 0, 0]], "relaxed_in": "r²SCAN+U (U = 2.5 eV on Fe)", "starting_structure": "a calculated one from the Materials Project"}, "values": {"sites": {"Fe": {"Vzz_1e21_V_per_m2": 0.0}, "F": {"Vzz_1e21_V_per_m2": 12.9, "asymmetry": 0.0, "Vzz_axis": "along ⟨100⟩ (towards a neighbouring Fe)"}}}, "ground_state": {"method": "r²SCAN+U", "program": "dft", "energy_above_hull_meV_per_atom": 9, "magnetic_order": "antiferromagnetic"}, "notes_on_the_results": {"notes": ["Among the atoms of F, Vzz lies along 3 different directions.", "By Löwdin's projections, F's p orbital along the axis of Vzz holds 1.81 electrons, and the two across it 1.95 each on average. These counts move charge from anions to cations, so they compare only between sites with like neighbours, and to about 0.03 electron. In our tests an imbalance of under 0.2 electron followed the gradient poorly.", "The remaining notes are on the crystal's structure and ground state.", "The crystal's relaxation began in space group P321 with 12 atoms in the primitive cell, and ended within 0.03 Å of the higher symmetry of space group Pm-3m.", "The crystal lies 9 meV per atom above another structure of this formula, a measured one (COD 1000476) in space group R-3c."]}, "run_times": {"this_property": ["r²SCAN+U single point with electric field gradients (24 atoms, 144 k-points, spin-polarised): 29 s on 16 vCPUs (AMD EPYC).", "r²SCAN+U single point (24 atoms, 144 k-points, spin-polarised): 33 s on 16 vCPUs (AMD EPYC).", "Together these used 17 vCPU-minutes."]}}